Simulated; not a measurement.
{"formula": "MnWO4", "space_group": "P2/c", "property": "relaxed structure and ground state", "method": {"name": "r²SCAN+D4", "program": "dft", "in_general": "The crystal is relaxed with density functional theory in a plane-wave PAW code, using r²SCAN+D4, with spin. That is r²SCAN, a meta-GGA functional, with the D4 correction for dispersion forces. DFT starts from a learned potential's guess (PET-MAD or PET-OMat) where that lies near the starting structure, and from the starting structure too where the guess goes far. A few collinear magnetic orders are tried wherever a moment survives, and the relaxation keeps the starting symmetry unless such an order lowers it. All this is at 0 K, for perfectly ordered crystals, without zero-point energy, spin–orbit coupling or a Hubbard U. D4 adds an attraction between pairs of atoms, whose strength goes by their elements, their numbers of neighbours and their estimated charges, and a term for triples. For many elements the pairs' strength can change abruptly with the number of neighbours, which put steps of up to 40 meV per atom in the energies of their measured crystals as we scaled the cells. Such steps turned up with Be, Na, Mg, K, Ca, Cr, Mn, Fe, Co, Ni, Rb, Sr, Tc, Ru, Pd, In, Sn, Cs, Ba, Eu, Re, Os, Tl and Pb, though seldom with some of them. Smaller ones, of up to about 7 meV per atom, also turned up with some of the other elements, most often Mo and W."}, "notes": ["The dispersion term of r²SCAN+D4 can change abruptly with an atom's number of neighbours. As we scaled measured crystals' cells, this put steps of up to 36 meV per atom in the energies of some with Mn. We didn't check this crystal or its elements' references for such a step. One could make its cell and energy wrong."], "structure": {"cell": {"a": 4.766, "b": 5.735, "c": 4.981, "beta": 90.91}, "sites": [["Mn", "2e", 0, 0.181, 0.25], ["W", "2f", 0.5, 0.6824, 0.25], ["O", "4g", 0.246, 0.1235, 0.6018], ["O", "4g", 0.2864, 0.3956, 0.0581]], "relaxed_in": "r²SCAN+D4", "starting_structure": "a measured one from the Crystallography Open Database", "before_relaxation": {"space_group": "P2/c", "cell": {"a": 4.828, "b": 5.761, "c": 4.997, "beta": 91.14}, "sites": [["Mn", "2e", 0, 0.1849, 0.25], ["W", "2f", 0.5, 0.68, 0.25], ["O", "4g", 0.25, 0.125, 0.608], ["O", "4g", 0.289, 0.398, 0.059]]}}, "values": {"volume_Å3_per_atom": 11.35, "density_g_per_cm3": 7.39, "formation_energy_eV_per_atom": -2.348, "band_gap_eV": 1.87, "least_direct_gap_eV": 1.94, "magnetic_order": "antiferromagnetic", "net_spin_moment_μB_per_formula_unit": 0.0, "largest_atomic_spin_moment_μB": 4.07}, "measured": ["Measured at an unlisted temperature: a = 4.828 Å, b = 5.761 Å, c = 4.997 Å and β = 91.14° (Zeitschrift für Kristallographie 207, 193, 1993; COD 9013908). The relaxed volume is 2.0% smaller. In the measured cell, the relaxed fractional coordinates put every atom within 0.04 Å of its measured place."], "notes_on_the_results": {"notes": ["Relaxed MnWO₄: space group P2/c, 12 atoms in the primitive cell, 11.35 Å³ per atom, 7.39 g/cm³", "Neighbours: Mn has 6 O (2 at 2.08, 2 at 2.12 and 2 at 2.24 Å) [MnO₆ octahedron, angles 77 to 108°]. W has 6 O (2 at 1.79, 2 at 1.91 and 2 at 2.15 Å) [WO₆ octahedron, uneven bonds, angles 74 to 103°]. O1 has 1 W at 1.79 Å and 2 Mn at 2.12 and 2.24 Å. O2 has 2 W at 1.91 and 2.15 Å and 1 Mn at 2.08 Å. The shortest Mn–Mn distance is 3.24 Å, W–W 3.25 Å and Mn–W 3.51 Å.", "Formation energy: −2.348 eV per atom, from antiferromagnetic δ-Mn (space group Im-3m, not its usual form), bcc W (space group Im-3m) and O₂ molecules.", "Magnetism: antiferromagnetic, with no net moment. Spins are parallel out to 4.43 Å, and opposed in all of the Mn–Mn pairs at 4.77 Å and in none at 4.98 Å. The spins form alternating (100) layers, 4.8 Å apart. The moments within atomic spheres, whose radii are about 0.4 of each atom's shortest bond and so grow with it, are Mn ±4.07 μB.", "This is the lowest state found from 14 collinear starts. On the structure relaxed from parallel spins, rougher runs with fewer k-points give the states these energies in meV per Mn, by the share of Mn–Mn pairs that are opposed: this order (none at 3.25 Å, none at 4.42 Å and all at 4.78 Å), −22; half at 3.25 Å, half at 4.42 Å and half at 4.78 Å, −21; half at 3.25 Å, half at 4.42 Å and all at 4.78 Å, −18.3; half at 3.25 Å, half at 4.42 Å and none at 4.78 Å, −17.6; all at 3.25 Å, all at 4.42 Å and none at 4.78 Å, −16.7; parallel, 0. With each relaxed and with the full k-points, this state lies 23 meV per Mn below parallel spins. The list leaves out further states, from −17.3 up.", "Band gap (r²SCAN+D4): 1.87 eV, indirect. The least direct gap is 1.94 eV. That is in the zone of the magnetic cell, which is twice as large as the crystal's primitive cell and folds its bands."]}, "run_times": {"this_calculation": ["r²SCAN+D4 single point, 15 runs (spin-polarised): from 10 s (12 atoms, 54 k-points, light settings) to 42 s (12 atoms, 48 k-points, light settings) on 4 vCPUs (Intel Xeon), summing to 4.7 min.", "r²SCAN+D4 single point, 9 runs (spin-polarised): from 5 s (24 atoms, 3×3×3 k-mesh, light settings) to 55 s (48 atoms, 12 k-points, light settings) on 16 vCPUs (Intel Xeon), summing to 2.8 min.", "r²SCAN+D4 relaxation, 2 runs (spin-polarised): 54 s (12 atoms, 72 k-points, 15 steps) and 96 s (24 atoms, 36 k-points, 8 steps) on 16 vCPUs (Intel Xeon).", "r²SCAN+D4 single point with band energies, 4 runs (24 atoms, 150 k-points, spin-polarised): from 21 s (bands at 10 k-points) to 88 s (bands at 55 k-points) on 16 vCPUs, summing to 3.4 min.", "Together these used 2.6 vCPU-hours."]}}